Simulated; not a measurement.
{"formula": "BaGa2Se4", "space_group": "I422", "property": "band gap", "method": {"name": "HSE06, without phonons or spin–orbit coupling, but for the values that name the coupling", "program": "dft", "known_error": "In our tests on 150 semiconductors to which it gave 1 to 4 eV, HSE06 missed the measured gap by 0.3 eV on average, and was up to about 1 eV too narrow in ionic ones."}, "notes": ["The change that spin–orbit coupling makes to the gap is from HSE06 made self-consistent with it.", "In our tests on 16 gaps under 4 eV, HSE06 with the coupling was 0.2 eV narrower than measured on average, and it can be 1 eV narrower in an ionic crystal.", "Coordinates of k are in the reciprocal axes of the conventional cell."], "structure": {"cell": {"a": 7.995, "c": 6.242}, "sites": [["Ba", "2a", 0, 0, 0], ["Ga", "4c", 0, 0.5, 0], ["Se", "8j", 0.1636, 0.6636, 0.25]], "relaxed_in": "r²SCAN+rVV10", "starting_structure": "a calculated one from the Open Quantum Materials Database"}, "values": {"band_gap_eV": 2.84, "gap_type": "indirect", "valence_top_at": "Γ", "conduction_bottom_at": "zone-boundary point k = (1, 0, 0)", "least_direct_gap_eV": 3.11, "least_direct_gap_at": "zone-boundary point k = (1, 0, 0)", "band_gap_with_spin_orbit_eV": 2.68, "least_direct_gap_with_spin_orbit_eV": 3.1}, "ground_state": {"method": "r²SCAN+rVV10", "program": "dft", "energy_above_hull_meV_per_atom": 8, "band_gap_eV": 2.25, "magnetic_order": "none"}, "notes_on_the_results": {"notes": ["The remaining notes are on the crystal's structure and ground state.", "The crystal lies 8 meV per atom above another structure of this formula, one from the Materials Project in space group Cccm."]}, "run_times": {"this_property": ["HSE06 single point with band energies (7 atoms, 45 k-points, bands at 7 k-points): 39 s on 16 vCPUs (AMD EPYC).", "r²SCAN+SOC single point with band energies (7 atoms, 32 k-points, with a search for the band edges over many further k-points): 12 s on 16 vCPUs (AMD EPYC).", "HSE06+SOC single point with band energies (7 atoms, 45 k-points, bands at 1 k-point): 2.6 min on 16 vCPUs (AMD EPYC).", "r²SCAN single point, 2 runs (7 atoms): 7 s (45 k-points) and 11 s (192 k-points) on 4 vCPUs (AMD EPYC).", "r²SCAN single point with band energies, 3 runs (7 atoms, 45 k-points): from 8 s (bands at 7 k-points) to 13 s (bands at 36 k-points) on 4 vCPUs (AMD EPYC), summing to 30 s.", "Together these used 58 vCPU-minutes."]}}